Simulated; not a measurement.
{"formula": "Pd6Ga2B", "space_group": "Fm-3m", "property": "plasma frequency and Fermi velocity", "method": {"name": "r²SCAN", "program": "The DFT code and BoltzTraP2 26.3.1", "known_error": "In our tests on 28 metals, its plasma frequencies missed the measured ones by 13% in the median and were mostly too high, most of all in the magnets Fe and FeSn, at 1.7 and 2.6 times the measured."}, "notes": ["BoltzTraP2 interpolated the bands from 72 irreducible k-points. The sums over the Fermi surface are at 300 K, without spin–orbit coupling. The plasma frequency is Drude's, unscreened. All electrons are taken to have one mean free path λ, which isn't calculated. Correlations that make electrons heavier are left out."], "structure": {"cell": {"a": 7.99}, "sites": [["Pd", "24e", 0.2553, 0, 0], ["Ga", "8c", 0.25, 0.25, 0.25], ["B", "4a", 0, 0, 0]], "relaxed_in": "r²SCAN", "starting_structure": "a calculated one from the Alexandria database"}, "values": {"plasma_frequency_eV": 4.09, "rms_fermi_velocity_1e5_m_per_s": 4.62, "resistivity_times_mean_free_path_1e-16_ohm_m2": 15.4}, "ground_state": {"method": "r²SCAN", "program": "dft", "energy_above_hull_meV_per_atom": 75, "magnetic_order": "none"}, "notes_on_the_results": {"notes": ["On their own k-mesh, these sums have 0.42 states per eV and atom at the Fermi level."]}, "run_times": {"this_property": ["r²SCAN single point with band energies, 2 runs (9 atoms, 7×7×7 k-mesh): 11 s (bands at 29 k-points) and 15 s (bands at 72 k-points) on 4 vCPUs (AMD EPYC).", "r²SCAN single point with band energies (9 atoms, 7×7×7 k-mesh, bands at 320 k-points): 13 s on 16 vCPUs (AMD EPYC).", "BoltzTraP2, band interpolation and Boltzmann transport, 2 runs (9 atoms, 4 bands): 6 s (29 irreducible k-points) and 6 s (72 irreducible k-points) on 4 vCPUs (AMD EPYC).", "Together these used 6.0 vCPU-minutes."]}}